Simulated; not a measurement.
{"material": "amorphous SiO₂/largely crystalline HfO₂ with an oxide layer of 50% Ga and 50% V", "family": "dipole layers between amorphous silica and largely crystalline hafnia", "design": {"dopant": "V", "codopant": "Ga", "share": 50}, "added_cations_1e14_per_cm2": {"Ga": 3.63, "V": 3.63}, "method": "Learned potentials made this structure. NEP89 quenched the two films, and PET-MAD relaxed them, and then, with every mass set to 25 u, melted the middle of the stack at 5000 K, held it at 3200 K for 4.5 ps, cooled it to 1400 K in 9 ps and then to 100 K, and relaxed it. r²SCAN at 500 eV (PAW, Γ point, dipole correction) then relaxed it for up to 12 steps, towards 0.12 eV/Å. Atoms tagged 0 stayed where the potentials put them, and those tagged 2 moved as one body. The undoped stacks' and crystalline oxides' values were calculated beforehand in the DFT code, with the same PAW files. A threshold shift is the vacuum step of a blank, which is the same stack with a layer of HfO₂, less this stack's.", "check_against_measurements": "This method missed its check: for six elements, differences between mean shifts were 0.32 V off, where 0.25 was allowed and predicting no change gives 0.44. That supports a large change's direction, and not its size. The other quantities are unchecked. No measured shift was compared for Ga. No measured shift was compared for V.", "limits": "There is no silicon channel, gate metal or fixed charge, and the layer was put at the interface by hand. The potentials have no explicit long-range electrostatics. PET-MAD's energies favour large dipoles more than r²SCAN's do, so it probably exaggerates differences between layers. The slab's free faces can set its gap. The melt's height is fixed by an assumed volume for each oxide, which the added thickness mostly repeats.", "note": "This is one small glass. Its step scatters from glass to glass by 0.6 to 1.2 V, depending on the layer, so only the mean of many is a prediction. A state's shares are as the DFT code divides it among the atoms, and another division would give other shares.", "zero_of_the_shifts": "The blank only adds HfO₂ to HfO₂, which should shift nothing, yet its vacuum step lies 0.26 ± 0.05 V from that of the stack with no layer, for an unknown cause. So the zero of these shifts is unsure by about that much, and those from the blank were mostly more negative than the measured ones. This layer's mean shift is negative from the blank and positive from the stack with no layer, so the calculation doesn't show which way it moves a threshold.", "threshold_shift_of_all_cells_V": {"mean": -0.063, "standard_error": 0.073, "cells": 124, "mean_from_the_stack_with_no_layer": 0.216}, "r2SCAN": {"vacuum_step_hafnia_less_silica_eV": -0.827, "slab_gap_eV": 2.348, "highest_filled_state_shares": {"Si": 0.0, "O": 0.95, "Hf": 0.02, "Ga": 0.01, "V": 0.01}, "lowest_empty_state_shares": {"Si": 0.0, "O": 0.26, "Hf": 0.05, "Ga": 0.0, "V": 0.7}, "threshold_shift_V": -0.577, "largest_force_left_eV_per_angstrom": 0.063, "dopants": {"Ga": {"effective_coordination_number": 3.87, "oxygen_bond_angstrom": 1.86, "share_of_its_oxygens_on_Si": 0.36, "share_of_its_oxygens_on_Hf": 0.29}, "V": {"effective_coordination_number": 3.83, "oxygen_bond_angstrom": 1.725, "share_of_its_oxygens_on_Si": 0.0, "share_of_its_oxygens_on_Hf": 0.6}}, "Si_O_Si_bridges": 46, "oxygens_on_one_Si": 4, "O_O_bonds": 0}, "structure_from_the_learned_potentials": {"cell_angstrom": [10.5, 10.5, 29.0], "elements": "Si O Si O O Si Si O Si O O O O Si O Si O O O O Si O Si O O Si Si Si O O O O Si O O Si O O O Si O O O Si O Si O O O O O O O Si Si O O O O O O O Si Si Si O Si O O Si O O O Hf O O O Hf Hf O Hf O O O O O O O O O O Hf O O O Hf O O O Hf O O O O O Hf O O O Hf O Hf O Hf Hf O Hf O O O O O Hf Hf O Hf Hf O O O Hf O Hf Hf O O Hf O O O Hf O Hf Hf O O Ga O V O V O V Ga Ga O O Ga O O V O O O O O O O", "tags": "000011000110111111111010000111101010110101001101010011001110000000001100122111212212122122211111112122112221221221221211122211112212211221222111111111111111111111111111", "positions_angstrom": [[4.75, 7.036, 8.514], [2.42, 5.132, 5.768], [0.911, 1.338, 6.033], [9.968, 1.146, 5.264], [8.462, 0.662, 11.836], [7.296, 5.598, 9.164], [4.015, 5.354, 6.145], [6.361, 6.863, 8.724], [9.177, 10.267, 5.697], [9.855, 7.852, 9.156], [5.733, 0.753, 11.733], [8.077, 5.046, 7.866], [10.164, 4.862, 12.797], [4.341, 0.66, 10.903], [6.286, 4.582, 9.952], [1.099, 8.684, 11.368], [3.136, 4.293, 10.072], [10.343, 7.552, 11.598], [4.552, 0.814, 9.301], [1.572, 8.826, 9.8], [1.77, 4.71, 9.277], [4.184, 5.686, 7.754], [3.932, 8.15, 11.413], [8.884, 2.545, 7.978], [4.571, 6.675, 5.357], [6.017, 2.934, 6.12], [1.333, 4.062, 6.361], [7.142, 1.372, 11.23], [9.874, 9.846, 16.086], [6.628, 5.45, 12.511], [3.709, 9.737, 11.181], [9.097, 10.41, 7.337], [0.5, 3.846, 11.889], [2.568, 8.235, 5.376], [3.325, 1.853, 11.304], [8.727, 3.839, 7.005], [0.486, 10.109, 11.858], [7.088, 1.235, 9.595], [7.56, 3.459, 5.916], [9.03, 7.47, 10.472], [10.188, 4.301, 6.368], [4.223, 9.465, 17.834], [1.618, 2.688, 5.527], [0.97, 7.788, 8.729], [1.594, 6.304, 8.941], [10.009, 0.851, 11.37], [4.386, 8.223, 7.453], [0.013, 2.286, 11.924], [6.209, 0.022, 7.372], [9.948, 0.792, 9.757], [0.701, 8.116, 7.195], [10.209, 9.089, 5.176], [0.569, 4.278, 10.296], [3.295, 3.459, 11.452], [6.171, 10.5, 5.742], [0.667, 1.459, 7.632], [8.477, 5.953, 10.233], [4.711, 3.924, 12.153], [4.094, 7.375, 9.966], [5.818, 1.536, 5.281], [7.659, 10.104, 5.167], [1.819, 3.884, 7.883], [4.148, 8.184, 5.831], [5.887, 1.155, 8.482], [1.2, 8.951, 5.89], [4.926, 4.071, 5.728], [9.696, 1.158, 8.223], [5.078, 9.391, 5.241], [7.175, 2.924, 11.705], [6.275, 4.252, 11.548], [1.77, 10.483, 5.902], [5.759, 2.565, 7.691], [2.431, 7.666, 16.297], [4.344, 2.445, 23.409], [0.343, 9.448, 21.821], [6.812, 4.218, 20.229], [6.648, 8.658, 18.049], [2.959, 0.688, 18.201], [7.01, 7.695, 22.306], [10.223, 1.496, 17.837], [4.346, 5.944, 23.408], [3.2, 0.696, 23.831], [9.264, 5.48, 18.665], [5.642, 7.693, 23.779], [4.289, 7.79, 19.873], [0.346, 5.947, 21.82], [5.594, 9.447, 21.822], [10.478, 7.692, 17.976], [0.391, 4.195, 23.776], [8.12, 2.445, 22.017], [8.122, 5.945, 22.016], [6.241, 7.066, 16.591], [3.596, 4.188, 15.97], [2.362, 7.884, 12.052], [2.145, 2.632, 18.296], [2.904, 7.774, 18.339], [0.447, 7.328, 14.613], [1.263, 0.686, 20.126], [8.45, 4.195, 23.828], [0.416, 6.078, 19.658], [5.591, 2.446, 21.822], [3.202, 7.696, 23.83], [9.596, 7.655, 20.26], [1.666, 7.699, 20.134], [0.34, 2.444, 21.818], [9.595, 2.444, 23.405], [3.199, 4.196, 23.833], [6.828, 7.669, 20.249], [5.641, 4.194, 23.778], [9.598, 9.444, 23.409], [9.029, 9.766, 18.695], [9.595, 5.944, 23.406], [0.394, 0.696, 23.778], [4.833, 4.53, 14.477], [1.758, 4.195, 22.305], [2.872, 9.446, 22.018], [3.208, 4.347, 17.842], [5.594, 5.944, 21.821], [4.458, 4.18, 19.429], [6.745, 0.69, 20.078], [1.238, 4.245, 20.198], [8.452, 0.697, 23.833], [4.346, 9.445, 23.407], [7.008, 0.695, 22.307], [1.958, 5.85, 18.276], [0.296, 9.26, 19.675], [8.328, 7.567, 18.675], [7.032, 3.206, 17.911], [2.869, 2.446, 22.02], [2.873, 5.944, 22.019], [5.417, 6.064, 19.684], [5.642, 0.697, 23.78], [1.758, 0.694, 22.304], [5.575, 9.439, 19.572], [6.929, 5.938, 18.336], [8.12, 9.446, 22.025], [1.76, 7.695, 22.304], [8.251, 7.338, 13.694], [8.451, 7.692, 23.832], [0.393, 7.696, 23.777], [7.008, 4.195, 22.304], [4.47, 6.337, 17.79], [5.552, 2.26, 19.582], [0.506, 2.47, 19.596], [8.304, 7.378, 16.554], [7.65, 0.961, 16.713], [6.9, 7.314, 12.473], [5.139, 7.819, 12.382], [4.112, 9.767, 15.662], [6.105, 5.672, 15.278], [9.126, 0.334, 17.266], [5.852, 2.955, 14.871], [2.369, 7.554, 14.638], [9.792, 6.555, 13.305], [6.016, 1.801, 16.224], [5.323, 0.305, 15.248], [2.065, 3.839, 12.424], [10.005, 7.983, 16.164], [9.096, 3.131, 19.556], [4.821, 1.898, 17.681], [7.951, 4.194, 18.89], [5.058, 8.275, 15.664], [1.777, 9.522, 18.332], [4.211, 0.714, 19.831], [3.091, 9.114, 14.268], [7.782, 8.243, 11.072], [2.893, 0.394, 16.226], [3.252, 6.248, 14.158]]}, "structure_after_r2SCAN": {"cell_angstrom": [10.5, 10.5, 29.0], "elements": "Si O Si O O Si Si O Si O O O O Si O Si O O O O Si O Si O O Si Si Si O O O O Si O O Si O O O Si O O O Si O Si O O O O O O O Si Si O O O O O O O Si Si Si O Si O O Si O O O Hf O O O Hf Hf O Hf O O O O O O O O O O Hf O O O Hf O O O Hf O O O O O Hf O O O Hf O Hf O Hf Hf O Hf O O O O O Hf Hf O Hf Hf O O O Hf O Hf Hf O O Hf O O O Hf O Hf Hf O O Ga O V O V O V Ga Ga O O Ga O O V O O O O O O O", "tags": "000011000110111111111010000111101010110101001101010011001110000000001100122111212212122122211111112122112221221221221211122211112212211221222111111111111111111111111111", "positions_angstrom": [[4.75, 7.036, 8.514], [2.42, 5.132, 5.768], [0.911, 1.338, 6.033], [9.968, 1.146, 5.264], [8.457, 0.656, 11.839], [7.299, 5.604, 9.156], [4.015, 5.354, 6.145], [6.361, 6.863, 8.724], [9.177, 10.267, 5.697], [9.854, 7.831, 9.135], [5.716, 0.793, 11.71], [8.077, 5.046, 7.866], [10.17, 4.856, 12.775], [4.325, 0.678, 10.883], [6.28, 4.587, 9.919], [1.115, 8.684, 11.362], [3.139, 4.3, 10.069], [10.38, 7.536, 11.567], [4.541, 0.84, 9.284], [1.564, 8.836, 9.792], [1.774, 4.711, 9.275], [4.184, 5.686, 7.754], [3.964, 8.166, 11.384], [8.884, 2.545, 7.978], [4.571, 6.675, 5.357], [6.017, 2.934, 6.12], [1.333, 4.062, 6.361], [7.146, 1.369, 11.217], [10.2, 9.853, 15.944], [6.563, 5.432, 12.497], [3.716, 9.743, 11.14], [9.097, 10.41, 7.337], [0.506, 3.836, 11.879], [2.568, 8.235, 5.376], [3.284, 1.845, 11.282], [8.727, 3.839, 7.005], [0.488, 10.1, 11.854], [7.093, 1.215, 9.585], [7.56, 3.459, 5.916], [9.05, 7.463, 10.465], [10.188, 4.301, 6.368], [4.574, 9.486, 17.669], [1.618, 2.688, 5.527], [0.97, 7.788, 8.729], [1.597, 6.305, 8.941], [10.006, 0.842, 11.37], [4.386, 8.223, 7.453], [0.015, 2.278, 11.908], [6.209, 0.022, 7.372], [9.939, 0.784, 9.757], [0.701, 8.116, 7.195], [10.209, 9.089, 5.176], [0.571, 4.274, 10.285], [3.289, 3.449, 11.441], [6.171, 10.5, 5.742], [0.667, 1.459, 7.632], [8.467, 5.952, 10.242], [4.738, 3.854, 12.099], [4.075, 7.367, 9.95], [5.818, 1.536, 5.281], [7.659, 10.104, 5.167], [1.819, 3.884, 7.883], [4.148, 8.184, 5.831], [5.887, 1.155, 8.482], [1.2, 8.951, 5.89], [4.926, 4.071, 5.728], [9.696, 1.158, 8.223], [5.078, 9.391, 5.241], [7.212, 2.932, 11.649], [6.274, 4.232, 11.498], [1.77, 10.483, 5.902], [5.759, 2.565, 7.691], [2.717, 7.665, 16.136], [4.718, 2.442, 23.251], [0.718, 9.446, 21.662], [7.188, 4.191, 20.058], [6.992, 8.67, 17.902], [3.302, 0.693, 18.045], [7.384, 7.692, 22.148], [10.583, 1.504, 17.664], [4.721, 5.941, 23.25], [3.575, 0.693, 23.672], [9.624, 5.498, 18.516], [6.017, 7.691, 23.62], [4.648, 7.799, 19.718], [0.72, 5.944, 21.662], [5.969, 9.445, 21.664], [10.85, 7.7, 17.852], [0.766, 4.192, 23.617], [8.494, 2.442, 21.859], [8.497, 5.943, 21.857], [6.589, 7.089, 16.45], [3.882, 4.208, 15.836], [2.398, 7.894, 12.04], [2.497, 2.634, 18.135], [3.263, 7.778, 18.18], [0.673, 7.34, 14.474], [1.623, 0.695, 19.959], [8.825, 4.193, 23.67], [0.777, 6.077, 19.512], [5.966, 2.444, 21.664], [3.577, 7.693, 23.672], [9.962, 7.659, 20.12], [2.03, 7.702, 19.975], [0.715, 2.441, 21.66], [9.97, 2.441, 23.247], [3.574, 4.193, 23.675], [7.191, 7.668, 20.094], [6.016, 4.191, 23.62], [9.973, 9.442, 23.25], [9.389, 9.771, 18.546], [9.97, 5.941, 23.247], [0.768, 0.694, 23.619], [5.132, 4.542, 14.364], [2.133, 4.193, 22.146], [3.247, 9.443, 21.86], [3.549, 4.355, 17.717], [5.969, 5.942, 21.663], [4.817, 4.183, 19.287], [7.107, 0.696, 19.909], [1.611, 4.241, 20.037], [8.827, 0.694, 23.675], [4.72, 9.443, 23.249], [7.383, 0.693, 22.149], [2.315, 5.863, 18.133], [0.659, 9.266, 19.529], [8.684, 7.57, 18.542], [7.43, 3.266, 17.668], [3.244, 2.443, 21.862], [3.248, 5.942, 21.86], [5.776, 6.066, 19.534], [6.017, 0.694, 23.622], [2.133, 0.692, 22.145], [5.924, 9.446, 19.416], [7.283, 5.941, 18.191], [8.495, 9.443, 21.866], [2.135, 7.692, 22.146], [8.313, 7.302, 13.63], [8.826, 7.69, 23.674], [0.768, 7.694, 23.618], [7.383, 4.192, 22.146], [4.829, 6.353, 17.647], [5.906, 2.257, 19.445], [0.863, 2.476, 19.439], [8.668, 7.374, 16.434], [7.982, 0.958, 16.575], [6.95, 7.305, 12.435], [5.212, 7.848, 12.297], [4.45, 9.776, 15.512], [6.4, 5.654, 15.206], [9.47, 0.348, 17.125], [6.162, 2.96, 14.705], [2.631, 7.567, 14.473], [9.892, 6.563, 13.302], [6.373, 1.827, 16.073], [5.654, 0.319, 15.097], [2.067, 3.839, 12.411], [10.365, 8.0, 16.073], [9.452, 3.122, 19.378], [5.194, 1.914, 17.535], [8.321, 4.203, 18.704], [5.376, 8.277, 15.507], [2.139, 9.523, 18.186], [4.562, 0.727, 19.683], [3.376, 9.112, 14.122], [7.814, 8.266, 11.044], [3.22, 0.389, 16.074], [3.514, 6.257, 13.998]]}, "run_times": ["melt and quench of 2 cells with the learned potential PET-MAD, 64 runs (168 atoms): 2,579 to 6,578 s each on 4 vCPUs (AMD EPYC, Intel Xeon).", "r²SCAN relaxation, 128 runs (168 atoms): 126 to 1,663 s each on 16 vCPUs (AMD EPYC, Intel Xeon).", "HSE06 single point, 4 runs (168 atoms): 616 to 1,709 s each on 16 vCPUs (AMD EPYC, Intel Xeon)."]}